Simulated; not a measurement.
{"material": "amorphous Al₇₀Zr₁₂Ba₁₁Si₇ oxide", "nominal_atomic_percent": {"Al": 27.56, "Ba": 4.33, "O": 60.63, "Si": 2.76, "Zr": 4.72}, "how_its_cells_were_made": "The learned potential PET-MAD-S 1.6 cooled 6 melts of about 102 atoms (starting temperature 3000 to 3900 K) at 65 to 86 K/ps, with its pressure corrected to DFT's, to 45% of their starting temperature, and then to 300 K in a few ps. VASP, in r²SCAN+rVV10 without spin, then relaxed each glass's atoms and volume at 0 K. Springs kept the hot anions from pairing. So fast a quench leaves more disorder than a real glass has, and the composition may really crystallise or unmix.", "cell": "Number 5 of 6. One cell's values scatter about the glass's.", "atoms_in_the_cell": {"Al": 28, "Ba": 4, "O": 62, "Si": 3, "Zr": 5}, "structure": {"method": "A learned potential's quench, last relaxed in r²SCAN+rVV10 by our DFT code.", "cubic_cell_side_angstrom": 10.838, "positions_angstrom": {"Al": [[5.34, 0.2, 5.17], [8.46, 4.44, 6.52], [9.91, 9.45, 2.13], [3.35, 5.72, 9.53], [5.92, 3.84, 10.34], [6.85, 9.19, 0.22], [8.1, 3.45, 4.15], [8.26, 0.15, 4.63], [0.7, 7.93, 9.41], [3.28, 3.4, 0.71], [3.97, 5.98, 4.88], [6.07, 4.7, 5.42], [2.86, 0.22, 7.08], [4.02, 1.58, 9.04], [3.66, 8.86, 9.28], [2.17, 7.12, 7.31], [8.52, 0.69, 9.5], [10.77, 6.4, 2.44], [0.14, 7.68, 4.81], [8.99, 6.62, 8.42], [9.55, 1.75, 7.02], [6.16, 6.91, 9.51], [6.52, 2.32, 7.6], [3.12, 3.66, 7.02], [3.2, 8.73, 5.02], [9.05, 7.44, 0.33], [0.78, 4.96, 5.24], [1.55, 8.79, 1.08]], "Ba": [[0.8, 1.04, 10.33], [7.44, 7.53, 3.6], [1.75, 0.53, 3.65], [7.06, 9.38, 7.46]], "O": [[10.69, 5.97, 4.15], [9.68, 8.5, 5.72], [0.02, 2.08, 2.2], [2.97, 5.21, 0.51], [1.38, 6.31, 8.92], [10.78, 8.03, 0.2], [1.52, 4.13, 6.59], [3.62, 7.19, 8.52], [5.36, 8.56, 9.7], [6.87, 1.25, 1.48], [6.77, 3.95, 6.93], [3.63, 10.63, 8.69], [0.96, 3.54, 4.19], [0.37, 4.73, 1.86], [3.04, 9.6, 1.77], [1.55, 8.73, 7.83], [3.18, 5.61, 3.34], [5.2, 5.43, 9.8], [6.23, 3.63, 4.0], [2.19, 8.71, 10.27], [7.6, 3.99, 10.56], [4.21, 7.25, 1.49], [7.28, 10.38, 9.82], [5.87, 1.09, 6.59], [0.54, 10.17, 1.56], [9.16, 6.23, 1.65], [3.34, 1.94, 7.41], [1.5, 8.87, 4.7], [8.62, 3.52, 2.43], [9.86, 10.78, 8.57], [3.37, 7.26, 5.94], [4.64, 1.01, 3.78], [9.62, 5.21, 7.53], [9.12, 3.0, 5.76], [5.66, 6.28, 4.82], [3.12, 2.11, 10.4], [1.24, 0.24, 6.53], [7.28, 6.85, 8.12], [9.27, 0.3, 6.05], [7.7, 1.68, 3.94], [7.29, 7.44, 10.75], [7.96, 5.09, 4.99], [2.41, 2.95, 2.12], [5.53, 2.53, 9.09], [2.9, 4.26, 8.68], [6.8, 10.03, 4.89], [0.12, 3.73, 10.33], [10.32, 8.06, 3.09], [5.8, 9.31, 1.63], [4.38, 8.6, 3.75], [0.95, 6.56, 6.13], [4.22, 4.47, 5.89], [9.97, 8.08, 8.44], [3.85, 10.19, 5.86], [8.54, 9.06, 1.13], [10.77, 2.52, 7.97], [9.41, 6.03, 10.01], [8.09, 1.79, 8.14], [5.02, 3.4, 1.0], [9.26, 10.66, 3.22], [9.2, 1.47, 0.05], [1.62, 7.11, 1.89]], "Si": [[4.38, 8.79, 2.14], [0.91, 3.39, 2.6], [3.01, 6.23, 1.87]], "Zr": [[10.65, 9.69, 7.03], [8.81, 1.5, 2.0], [5.72, 2.22, 2.67], [0.52, 4.32, 8.5], [9.34, 4.44, 0.52]]}}, "density": {"method": "The volume that VASP's r²SCAN+rVV10 gave after the learned potential's quench.", "known_error": "It was 4% from the measured density (root mean square) in 45 oxide glasses and dense films.", "g_per_cm3": 3.7}, "thermal_conductivity": {"method": "Calculated by the harmonic theory of Allen and Feldman, in r²SCAN+rVV10 without spin, by our plane-wave PAW DFT code. That relaxed the cell's atoms again at its volume, to 0.003 eV/Å, and found its force constants by perturbation theory, at 500 eV and Γ. They were interpolated to 4×4×4 wavevectors, with the long-ranged forces of the Born charges. A mode's diffusivity sums its couplings to the others by the heat flux, and we gave that sum's delta function a Gaussian's standard deviation of 1.4 meV, which is four spacings of the lower half of the modes. The modes have Bose–Einstein statistics, and the structure is frozen at every temperature. Anharmonicity, the long free paths of sound waves, any electrons' heat and a film's interfaces are left out.", "known_error": "It usually reads low, and it failed its check on films. For about 55 bulk oxide glasses at room temperature, it gave a median 0.8 of the measured value, and 0.65 to 1.1 for eight in ten. About a quarter of those were measured as diffusivities, which we multiplied by our own heat capacities. For 19 oxide and nitride films the median was 0.8 too, but that range was 0.5 to 1.6, and it predicted the changes between one laboratory's films no better than assuming none. In–Zn and In–Ga–Zn oxides read 0.45 to 0.75, and no oxide of Hf or Zr could be checked. Other temperatures are nearly unchecked, and the cold values can be much lower still, as Si₃N₄'s was at 100 K.", "at_300_k_w_per_m_k": 1.01, "along_x_y_and_z_at_300_k_w_per_m_k": [1.04, 0.947, 1.05], "by_temperature_w_per_m_k": {"100 K": 0.444, "150 K": 0.655, "200 K": 0.812, "250 K": 0.927, "300 K": 1.01, "400 K": 1.12, "500 K": 1.19, "600 K": 1.23}}, "dielectric_response": {"method": "Perturbation theory in r²SCAN+rVV10 by our DFT code, on a shifted 2×2×2 mesh, with the ions' part from the harmonic modes at Γ. One soft mode can dominate that part in a cell.", "known_error": "These weren't themselves checked against measurements. In 356 oxide cells both constants were a median 2% above those of a method in VASP, whose static constant erred by about 25% against measured oxides. That one was 1.6 to 1.8 times too high for five of nine films with much La or Zr, and only 0.4 to 0.6 of the four highest measured constants, those of Nb₂O₅, SrTa₂O₆, LaLuO₃ and a bismuth borate.", "electronic_dielectric_constant": 3.01, "static_dielectric_constant": 10.6, "mean_born_charges_e": {"Al": 2.75, "Ba": 2.69, "O": -1.93, "Si": 3.18, "Zr": 4.46}}, "run_times": ["r²SCAN+rVV10 relaxation, perturbation theory with a field and Allen–Feldman sums in our DFT code (102 atoms): 432 s on 16 vCPUs (AMD EPYC)."]}